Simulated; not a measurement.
{"formula": "C9H8ClN9O6", "space_group": "P-1", "property": "orbital make-up of the electronic states", "method": {"name": "r²SCAN+rVV10, with Löwdin's projections of the states", "program": "our DFT code", "known_error": "In our tests on 61 crystals, our DFT code and VASP agreed within 0.05 eV on a centre and 1 point on a share nine times in ten, but another choice of orbitals often changes a share by 10 to 60% of itself, and typically moves a centre by 0.1 eV, or by 0.3 for an early metal's d and 0.7 for a metal's p."}, "notes": ["Our DFT code projects the states on free atoms' orbitals, made orthogonal by Löwdin's method, and our own script averages over energy, so counts and shares are approximate.", "A shell's centre is the mean energy of the middle 80% of its filled states, over all its element's atoms, and its marks are the means around their 10% and 90% points. Its count includes its share of the bonds, so a formally empty shell has one too.", "Energies are from the valence-band top, and states are counted down to −12 eV. A shell may have gaps between its marks, so its centre is a mean and needn't be a level. Weight in a distant band can pull a mark far out, and the centre too.", "The shares of the highest filled and the lowest empty state are means over any states that are degenerate with them. Those within 0.3 eV can differ, since a flatter band nearby can outweigh that state.", "The rest of the states lies in shells that aren't named, such as most elements' outer s, or in no orbital, as between the atoms."], "caution": "Some of these results are doubtful; see the notes after them.", "structure": {"cell": {"a": 7.589, "b": 9.259, "c": 10.13, "alpha": 79.21, "beta": 79.77, "gamma": 88.58}, "sites": [["C", "2i", 0.0489, 0.1573, 0.2156], ["C", "2i", 0.0427, 0.4096, 0.2728], ["C", "2i", 0.0741, 0.5592, 0.2373], ["C", "2i", 0.1006, 0.3115, 0.1845], ["C", "2i", 0.1775, 0.613, 0.1113], ["C", "2i", 0.2077, 0.3745, 0.0604], ["C", "2i", 0.2514, 0.5223, 0.0219], ["C", "2i", 0.3418, 0.0414, 0.6711], ["C", "2i", 0.4005, 0.845, 0.3809], ["H", "2i", 0.0227, 0.631, 0.3076], ["H", "2i", 0.0805, 0.0983, 0.7208], ["H", "2i", 0.1433, 0.0753, 0.1835], ["H", "2i", 0.3356, 0.5649, 0.924], ["H", "2i", 0.306, 0.7548, 0.406], ["H", "2i", 0.3352, 0.3483, 0.5269], ["H", "2i", 0.3784, 0.3788, 0.6724], ["H", "2i", 0.4682, 0.83, 0.6833], ["O", "2i", 0.0214, 0.2446, 0.4769], ["O", "2i", 0.1551, 0.568, 0.5321], ["O", "2i", 0.1708, 0.1895, 0.9427], ["O", "2i", 0.1646, 0.8447, 0.1629], ["O", "2i", 0.2943, 0.8197, 0.9601], ["O", "2i", 0.4272, 0.3035, 0.8988], ["N", "2i", 0.0383, 0.644, 0.5842], ["N", "2i", 0.1134, 0.873, 0.7258], ["N", "2i", 0.165, 0.0147, 0.6996], ["N", "2i", 0.2147, 0.7705, 0.0745], ["N", "2i", 0.2741, 0.2811, 0.9605], ["N", "2i", 0.3189, 0.3054, 0.6296], ["N", "2i", 0.3628, 0.9842, 0.3655], ["N", "2i", 0.4179, 0.1762, 0.6407], ["N", "2i", 0.4743, 0.9452, 0.6667], ["Cl", "2i", 0.4927, 0.3872, 0.3089]], "relaxed_in": "r²SCAN+rVV10", "starting_structure": "a measured one from the Crystallography Open Database"}, "values": {"filled_shells": {"C 2p": {"electrons_per_atom": 2.4, "centre_eV": -5.57, "lower_mark_eV": -9.5, "upper_mark_eV": -1.7}, "H 1s": {"electrons_per_atom": 0.6, "centre_eV": -7.0, "lower_mark_eV": -10.5, "upper_mark_eV": -3.3}, "O 2p": {"electrons_per_atom": 4.3, "centre_eV": -4.0, "lower_mark_eV": -8.8, "upper_mark_eV": -1.6}, "N 2p": {"electrons_per_atom": 2.8, "centre_eV": -5.99, "lower_mark_eV": -10.0, "upper_mark_eV": -1.2}, "Cl 3p": {"electrons_per_atom": 5.7, "centre_eV": -0.42, "lower_mark_eV": -1.0, "upper_mark_eV": -0.2}}, "shares_within_0.3_eV_of_the_valence_band_top_percent": {"Cl 3p": 47, "N 2p": 33, "C 2p": 16, "O 2p": 3, "the rest": 2}, "shares_within_0.3_eV_of_the_conduction_band_bottom_percent": {"O 2p": 35, "C 2p": 34, "N 2p": 28, "the rest": 3}, "shares_of_the_highest_filled_state_percent": {"N 2p": 55, "C 2p": 26, "Cl 3p": 13, "O 2p": 4, "the rest": 2}, "shares_of_the_lowest_empty_state_percent": {"C 2p": 35, "O 2p": 34, "N 2p": 28, "the rest": 3}}, "ground_state": {"method": "r²SCAN+rVV10", "program": "our DFT code", "energy_above_hull_meV_per_atom": 557, "magnetic_order": "none"}, "notes_on_the_results": {"notes": ["What a shell has below the lowest energy that is counted, as in the 2s bands of N, O and F, is left out, so its count can be short. That limit may run through a band here, so the marks and centres of H 1s may depend on it.", "The remaining notes are on the crystal's structure and ground state.", "In our tests on crystals of molecules, so narrow a gap in r²SCAN+rVV10 was typically 25 to 40% narrower than HSE06's, which may itself be too narrow."]}, "run_times": {"this_property": ["Our DFT code, r²SCAN+rVV10 single point with density of states (66 atoms, 36 k-points, 288-point k-mesh for the density of states): 6.3 min on 16 vCPUs (Intel Xeon)."]}}